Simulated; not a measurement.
{"molecule": "Ga(iPr)2", "what": "The cross section and rate for the ionisation of diisopropylgallium by electrons, with its polarisability, in the gas", "formula": "C6H14Ga", "ligands": {"iPr": "isopropyl"}, "about": "Each species is calculated as one molecule in vacuum, in its lowest form found. Molecules are chosen to fill series, and some have never been made.", "series": ["The ions of M(iPr)2, in the gas", "The ions of GaX2, in the gas", "The ions of GaMe₂₋ₙ(iPr)ₙ, in the gas", "The ions of Ga(iPr)ₙ, in the gas"], "method": {"structure": "The lowest form found of the neutral, a doublet, from starts that the learned potential OrbMol-v2 proposed. It was relaxed in ωB97X-D3(BJ), in PySCF.", "cross_section": "The binary-encounter-Bethe (BEB) model of Kim and Rudd (Phys. Rev. A 50, 3954), a formula with no fitted constant, on the binding and kinetic energies of Hartree–Fock orbitals from PySCF 2.15.1. Those are in def2-TZVP. The level with the largest share (99%) of the orbital that ωB97X-D3(BJ)'s ion lacks is moved to ωB97M-V's vertical ionisation energy, as is any that lies above that, and the others keep Hartree–Fock's energies, which are often too deep. The rates depend strongly on those levels, so they're rougher than the peak. It's the total over all the ions that a collision gives, but leaves out excitation followed by autoionisation. Orbitals of like energies are listed together. Atoms beyond Ne have that basis uncontracted, and SBKJC core potentials, after Huo and Kim (Chem. Phys. Lett. 319, 576). Ionisation from those cores is left out.", "on_G₀W₀'s_levels": "The same sum, on ωB97X-D3(BJ)'s orbitals in that basis, with their binding energies from PySCF's G₀W₀ (density-fitted, by analytic continuation), and with no level moved. Each estimates a band of the photoelectron spectrum, without spin–orbit coupling, though beyond about 20 eV a real band often breaks up into satellites. Levels that DFT puts deeper than 40 eV only keep DFT's energies, and are marked so. A level's make-up is Löwdin's, in the free atoms' orbitals. Each spin has levels of its own, which only roughly stand for the ion's multiplets.", "dipole_and_polarisability": "ωB97M-V without its VV10 term, in PySCF, with all electrons in x2c-TZVPPall and diffuse functions. The polarisability is the electronic part alone, from the dipole in small static fields."}, "checks_against_measurements": ["On 13 measured peak cross sections of main-group molecules (etchants, CO2 and halides of Si, Ga, Ge and Sn), BEB on Hartree–Fock's levels is off by a mean of 1.54 Å² (20.6%), and it misses the limits that were set beforehand (20% in values, 50% in their differences, and 85% of those with the right sign). Its mean signed error is -9.8%, and its largest is 3.71 Å². Its differences between related molecules are 38% off, and 10 of the 11 that are clearly not zero have the right sign. On those 13, BEB on G₀W₀'s levels is off by 22.7%, and misses the limits too. On 7 more (alcohols, oxides of nitrogen and C2H2), which are too few to judge, the two are off by 12.5% and 20.6%, or 16.1% and 19.5% with a rough value for SiMe4.", "The rates, and the cross sections away from the peak, aren't checked.", "On 240 measured photoelectron bands up to 20 eV, of 50 small closed-shell molecules with no metal (matched in order), G₀W₀ is off by a mean of 0.24 eV (1.6%) and at most 1.0 eV, which passes the limit of 3% that was set beforehand. On 58 measured first bands of closed shells, many with heavy atoms, G₀W₀ is off by a mean of 0.15 eV (1.3%) and at most 0.5 eV, which passes the limit of 3% that was set beforehand. Radicals' aren't checked.", "On 16 measured polarisabilities (of hydrides, halides, three metallocenes and OsO4), ωB97M-V is off by a mean of 0.31 Å³ (3.6%), which passes the limit of 6% that was set beforehand, as do its trends. It had no case like this one, so this counts as unchecked."], "vertical_ionisation_energy_eV": {"ωB97M-V": 6.6, "PBE0-D3(BJ)": 6.55, "r²SCAN-D4": 6.6, "B2GP-PLYP-D3(BJ)": 6.54, "CCSD(T)": 6.58}, "Hartree–Fock_orbitals_[binding_eV,kinetic_eV,electrons]": [[7.3, 24.5, 1, "moved to the ionisation energy"], [8.8, 34.8, 1], [9.6, 35.9, 1], [11.8, 28.1, 1], [12.6, 27.8, 1], [12.9, 32.0, 7], [13.1, 30.0, 1], [14.4, 26.7, 4], [14.9, 28.1, 4], [15.8, 25.1, 2], [16.4, 24.5, 5], [16.8, 23.1, 1], [21.0, 34.8, 3], [21.4, 33.9, 1], [25.1, 35.1, 4], [28.2, 41.0, 4], [31.2, 348.3, 10], [122.4, 166.8, 6], [178.4, 88.6, 2], [305.1, 435.9, 12]], "BEB_cross_section_Å²": {"8 eV": 0.299, "10 eV": 0.832, "12 eV": 1.47, "15 eV": 3.17, "20 eV": 7.51, "30 eV": 13.8, "50 eV": 18.9, "70 eV": 19.9, "100 eV": 19.2, "200 eV": 15.2, "500 eV": 9.03, "1000 eV": 5.54}, "its_peak": {"eV": 72, "Å²": 19.9}, "BEB_rate_coefficient_for_Maxwellian_electrons_m³_per_s": {"kT = 2 eV": {"value": 1e-15, "with_the_methods'_highest_and_lowest_ionisation_energies": [1e-15, 1.1e-15]}, "kT = 3 eV": {"value": 5.7e-15, "with_the_methods'_highest_and_lowest_ionisation_energies": [5.7e-15, 5.8e-15]}, "kT = 5 eV": {"value": 3e-14, "with_the_methods'_highest_and_lowest_ionisation_energies": [3e-14, 3e-14]}, "kT = 10 eV": {"value": 1.4e-13, "with_the_methods'_highest_and_lowest_ionisation_energies": [1.4e-13, 1.4e-13]}}, "on_G₀W₀'s_levels": {"G₀W₀_levels_[binding_eV,kinetic_eV,electrons,make-up]": [[6.8, 27.2, 1, "48% Ga 4p, 22% C 2p"], [8.4, 36.8, 1, "63% C 2p"], [8.9, 37.9, 1, "65% C 2p"], [11.4, 29.0, 1, "44% C 2p, 32% H 1s"], [12.0, 31.4, 4, "60% C 2p, 35% H 1s"], [12.1, 33.3, 4, "70% C 2p, 26% H 1s"], [12.2, 29.4, 1, "49% C 2p, 26% Ga 4s"], [13.6, 27.8, 5, "61% C 2p, 36% H 1s"], [14.0, 29.0, 3, "69% C 2p, 27% H 1s"], [14.7, 25.9, 2, "66% C 2p, 29% H 1s"], [15.3, 25.1, 6, "67% C 2p, 24% H 1s"], [18.7, 38.3, 1, "32% H 1s, 32% C 2s"], [18.9, 36.6, 3, "32% C 2s, 31% H 1s"], [22.2, 37.4, 4, "48% C 2s, 34% H 1s"], [24.5, 218.4, 2, "56% Ga 3d, 25% C 2s"], [24.8, 279.1, 2, "76% Ga 3d"], [25.1, 162.1, 4, "41% Ga 3d, 38% C 2s"], [25.2, 318.1, 3, "88% Ga 3d"], [25.4, 352.0, 3, "99% Ga 3d"], [104.5, 165.7, 6, "100% Ga 3p", "DFT's"], [155.4, 87.9, 2, "99% Ga 3s", "DFT's"], [279.3, 435.5, 12, "99% C 1s", "DFT's"]], "BEB_cross_section_Å²": {"8 eV": 0.223, "10 eV": 0.816, "12 eV": 1.49, "15 eV": 3.86, "20 eV": 8.88, "30 eV": 15.8, "50 eV": 21.0, "70 eV": 21.9, "100 eV": 21.1, "200 eV": 16.7, "500 eV": 9.92, "1000 eV": 6.09}, "its_peak": {"eV": 70, "Å²": 21.9}, "BEB_rate_coefficient_for_Maxwellian_electrons_m³_per_s": {"kT = 2 eV": 1.1e-15, "kT = 3 eV": 6.3e-15, "kT = 5 eV": 3.4e-14, "kT = 10 eV": 1.6e-13}, "agreement": "Its first level, at 6.80 eV, is 3% above ωB97M-V's vertical ionisation energy. Its peak is 10% above that on Hartree–Fock's levels, and its rate at kT = 3 eV is 11% above theirs."}, "in_ωB97M-V": {"dipole_moment_D": 0.6, "mean_polarisability_Å³": 17.7}, "atoms_in_ωB97X-D3(BJ)_Å": "Ga 0.000 0.000 0.000; C 1.309 2.378 -1.034; C 1.459 0.852 -1.109; C 1.541 0.353 -2.552; H 1.312 2.749 0.004; H 0.367 2.716 -1.501; H 2.130 2.890 -1.569; H 2.389 0.568 -0.578; H 0.616 0.584 -3.108; H 2.377 0.827 -3.098; H 1.685 -0.738 -2.602; C -1.267 -0.017 2.721; C -0.208 0.702 1.884; C 1.166 0.699 2.567; H -2.261 0.018 2.246; H -1.012 -1.081 2.862; H -1.361 0.432 3.727; H -0.522 1.754 1.737; H 1.555 -0.327 2.691; H 1.918 1.269 1.997; H 1.113 1.143 3.578", "run_times": ["ωB97X-D3(BJ) relaxations of a neutral species, with its vibrations, and its single points in four functionals and with spin–orbit coupling, and its ions at that structure, its Hartree–Fock orbitals and its dipole in small fields, in PySCF (21 atoms): 1,260 s on 8 vCPUs (AMD EPYC).", "ωB97X-D3(BJ) single points of a neutral and its cation, with the neutral's Hartree–Fock orbitals and G0W0 levels, in PySCF (21 atoms): 330 s on 8 vCPUs (AMD EPYC)."]}